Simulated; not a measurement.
{"formula": "MgZn2(AsO4)2", "space_group": "P2_1/c", "property": "point defect", "of": {"defect": "Mg on Zn's site"}, "method": {"name": "HSE06 supercell at one k-point, with the atoms held where r²SCAN left them after a search in PBEsol, and corrected for its size", "program": "VASP 6.6.1, with our DFT code for the band gap and the permittivities, and pydefect 0.10.1 for the correction"}, "notes": ["Charges from +2 to −2 were calculated, in a supercell of 78 atoms whose images lie 9.9 Å apart. There, at one mean-value k-point, away from Γ, VASP relaxed 17 defect structures with PBEsol, and then, with r²SCAN, the best at each charge that the defect held. A relaxation stops, often at its first step in the second functional, once it is predicted to gain under 4 meV more in the first or 8 meV in the second, and that gain is counted. One that runs out of steps may have up to 50 meV left. The size correction (after Kumagai and Oba) uses a static permittivity of 6.4 to 8.3 by axis.", "An electron that might trap itself beside it wasn't sought.", "The remaining notes are on the crystal's structure and ground state.", "The gap in r²SCAN is typically 20 to 30% too narrow, by our tests."], "caution": "Some of these results are doubtful; see the notes after them.", "values": {"stable_charges": null, "transition_levels": null}, "structure": {"cell": {"a": 5.296, "b": 8.401, "c": 8.871, "beta": 119.76}, "sites": [["Mg", "2a", 0, 0, 0], ["Zn", "4e", 0.0175, 0.1388, 0.6127], ["As", "4e", 0.3536, 0.6939, 0.3062], ["O", "4e", 0.1762, 0.6278, 0.7436], ["O", "4e", 0.2132, 0.5668, 0.1357], ["O", "4e", 0.2753, 0.6365, 0.4595], ["O", "4e", 0.2847, 0.1982, 0.1155]], "relaxed_in": "r²SCAN", "starting_structure": "a calculated one from the Materials Project"}, "ground_state": {"method": "r²SCAN", "program": "our DFT code", "energy_above_hull_meV_per_atom": 0, "magnetic_order": "none"}, "notes_on_the_results": {"notes": ["VASP then ran HSE06 on two of the defect's structures and on the perfect cell, with the atoms held. Those are the states that were stable in r²SCAN or might become so, and the hybrid hasn't tested any other charge. The valence-band top is the perfect cell's highest level, moved by r²SCAN's step from its k-point to the true top, and the gap of 4.9 eV is HSE06's by our DFT code.", "Its levels in HSE06 aren't settled, since the study in r²SCAN, with self-interaction taken out, traps a hole on it, and the hybrid binds it less than that study does, and by under 0.6 eV if at all, on a structure from that study.", "Counting from the valence-band top, the study from r²SCAN's energies, in the same gap, has (+1/0) at 0.76 eV. That study's energy at a charge of +1 isn't plain r²SCAN's, whose self-interaction tends to spread a carrier. The trapped hole's energy is taken from its orbital, as calculated in the same structure without that carrier. Not all of that study's levels are settled.", "These further numbers aren't settled. By HSE06's own states, at +1 and 0, (+1/0) lies 0.08 eV above the valence-band top. The energy of so spread a hole depends on the cell. At its one k-point, the perfect crystal's highest filled level lies 0.00 eV below the valence-band top, and the hole gains up to 0.13 eV by exchange with itself."], "on_the_method": {"known_error": "This sort of defect wasn't checked systematically, but donors' levels deeper than 0.1 eV were 0.3 eV from measured ones on average, and anion vacancies' 0.5 eV."}}, "run_times": {"this_property": ["Our DFT code, r²SCAN single point (26 atoms, 36 k-points): 28 s on 4 vCPUs (Intel Xeon).", "Our DFT code, HSE06 single point with band energies (26 atoms, 20 k-points, bands at 4 k-points): 2.4 min on 16 vCPUs (Intel Xeon).", "Our DFT code, r²SCAN single point with band energies (26 atoms, 60 k-points, bands at 4 k-points): 6 s on 16 vCPUs (AMD EPYC).", "Our DFT code, r²SCAN DFPT Γ-point phonons, permittivity and Born charges with their ground state (26 atoms, 36 k-points, further k-points of its own for the field's response): 1.9 min on 16 vCPUs (Intel Xeon).", "pydefect, finite-size charge corrections, 23 runs: 2 to 6 s each on 4 vCPUs (AMD EPYC), summing to 70 s.", "Its runs, timed or not, include those on the perfect crystal, and the semilocal search for the defect's structures."]}}